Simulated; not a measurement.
{"formula": "MnIr4Al3", "space_group": "Pmmm", "property": "Bader charges", "method": {"name": "r²SCAN, with Bader's analysis of the density", "program": "our DFT code", "known_error": "In our tests on over 100 crystals, our DFT code's and VASP's mean charges of an element differed by 0.01 e in the median, and by about 0.3 e at most, in perchlorates, where our DFT code's match a calculation with all the electrons."}, "notes": ["Sites are numbered by element in the order of the structure's list, and are given only where an element's atoms differ by 0.05 e or more.", "A range is over the atoms of one site, which the magnetic order or its distortion makes unlike.", "A Bader charge is not an oxidation state: in a salt it's usually smaller, and in an alloy it also counts how the atoms share the space.", "Our own script averages the atoms' charges, and gives any maximum of the density on a bond between two like atoms of a non-metal or metalloid to those atoms.", "Electrons between the atoms, as in an electride, count as an atom's unless the density has a maximum there.", "The values leave out spin–orbit coupling.", "The remaining notes are on the crystal's structure and ground state.", "r²SCAN can give a metal moments that are too large, or that the real one lacks, and can choose the wrong order."], "caution": "The crystal's structure or ground state is in some doubt; see the notes after the results.", "structure": {"cell": {"a": 2.991, "b": 4.259, "c": 8.512}, "sites": [["Mn", "1a", 0, 0, 0], ["Ir", "1f", 0.5, 0.5, 0], ["Ir", "1h", 0.5, 0.5, 0.5], ["Ir", "2s", 0.5, 0, 0.2562], ["Al", "1c", 0, 0, 0.5], ["Al", "2r", 0, 0.5, 0.248]], "relaxed_in": "r²SCAN", "starting_structure": "a calculated one from the Alexandria database"}, "values": {"mean_charges_e": {"Mn": 0.96, "Ir": -1.94, "Al": 2.27}, "charges_of_unlike_sites_e": {"Ir1": {"from": -1.72, "to": -1.67}, "Ir2": -2.14, "Ir3": -1.97}, "mean_basin_volumes_Å3": {"Mn": 9.2, "Ir": 21.7, "Al": 4.2}}, "ground_state": {"method": "r²SCAN", "program": "our DFT code", "energy_above_hull_meV_per_atom": 6, "magnetic_order": "antiferromagnetic"}, "notes_on_the_results": {"notes": ["The remaining notes are on the crystal's structure and ground state.", "In its magnetic order, a distortion shifts atoms by up to 0.01 Å, which is averaged out in the structure that is given."]}, "run_times": {"this_property": ["Our DFT code, r²SCAN single point with Bader charges (32 atoms, 192 k-points, spin-polarised): 71 s on 16 vCPUs (AMD EPYC)."]}}